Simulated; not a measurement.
{"formula": "SrSnV2O8", "space_group": "C2/c", "property": "lattice thermal conductivity", "of": {"temperature_K": 600}, "method": {"name": "the phonons' Boltzmann equation with three-phonon, four-phonon and isotope scattering, and wave-like tunnelling between branches, on forces from r²SCAN", "program": "The DFT code, phono3py 4.13 and FourPhonon 1.3, with our own scripts for the force constants", "known_error": "In our test of r²SCAN near 300 K on 7 crystals with such strongly damped phonons, it was typically a factor of 1.4 from the measured value, and mostly too low."}, "notes": ["The crystal is taken as perfectly ordered, and any mixing of its elements on one kind of site, as in a solid solution, would usually lower the conductivity, and greatly if their masses differ widely.", "The conductivity is a mean over directions, for the perfect lattice as it is at 0 K, whether or not that survives to this temperature.", "The force constants were fitted to the forces in 70 randomly displaced supercells, with Born charges found by perturbation theory with r²SCAN.", "The strongest bonds set the cubic forces' share, which says little of a loosely held atom.", "The carriers' medians are weighted by the heat that each mode carries, and that of the free path needn't be the product of the other two. These medians follow whichever modes still carry the heat, so more scattering can raise them.", "Branches are counted from the lowest at each wavevector.", "The phonons' mesh has 270 wavevectors, and a listed mode's share of the heat is that of all its equivalent wavevectors together. The modes nearest Γ also stand for the longer waves that the mesh misses, so their shares, and those of the lowest frequencies, depend on the mesh. The four-phonon rates are sampled at random, so the lifetime and share of a mode that is scattered mostly that way can be far off.", "Tunnelling between branches is in the conductivity, and is left out of the shares of the heat and of the medians.", "An element's sites are numbered in the order in which the structure lists them.", "Wavevectors q are in the reciprocal axes of the conventional cell.", "The values leave out spin–orbit coupling.", "The remaining notes are on the crystal's structure and ground state.", "In our tests on thirteen oxides of pentavalent V, the gap in r²SCAN was from 13% narrower than the measured one to 30% wider, and more often wider."], "caution": "Some of these results are doubtful; see the notes after them.", "values": {"conductivity_W_per_m_K": 1.2, "conductivity_by_axis_W_per_m_K": {"a": 1.1, "b": 1.5, "c": 1.1}, "principal_conductivities_W_per_m_K": [1.0, 1.1, 1.5], "isotopically_pure_conductivity_W_per_m_K": 1.2, "conductivity_in_100_nm_grains_W_per_m_K": 1.1, "conductivity_by_axis_within_one_100_nm_grain_W_per_m_K": {"a": 1.0, "b": 1.4, "c": 1.0}, "frequency_below_which_heat_is_carried_in_100_nm_grains_cm-1": {"50%": 70, "90%": 754}, "percent_of_heat_by_the_lowest_three_branches_in_100_nm_grains": 48, "lattice_thermal_diffusivity_mm2_per_s": 0.48, "isochoric_heat_capacity_MJ_per_m3_K": 2.53, "heat_carriers": {"median_free_path_nm": 3.1, "median_speed_km_per_s": 2.5, "median_lifetime_ps": 1.2, "percent_of_heat_capacity_that_carries_half_the_heat": 1.0}, "frequency_below_which_heat_is_carried_cm-1": {"50%": 57, "90%": 735}, "percent_of_heat_by_frequency_cm-1": {"0 to 100": 65, "100 to 200": 9, "200 to 300": 6, "300 to 400": 6, "400 to 500": 2, "500 to 600": 0, "600 to 700": 0, "700 to 800": 5, "800 to 900": 3, "over 900": 3}, "percent_of_heat_by_branch": {"1": 20, "2": 23, "3": 10, "4": 4, "5": 2, "6": 3, "7 to 72": 38}, "modes_that_carry_the_most_heat": [{"branch": 2, "at": "q = (1/3, 1/9, 0)", "equivalent_wavevectors": 4, "frequency_cm-1": 30, "speed_km_per_s": 2.8, "lifetime_ps": 13, "percent_of_heat": 4.0}, {"branch": 2, "at": "q = (0, 1/9, 0)", "equivalent_wavevectors": 2, "frequency_cm-1": 23, "speed_km_per_s": 3.4, "lifetime_ps": 16, "percent_of_heat": 3.8}, {"branch": 2, "at": "q = (0, 0, 1/5)", "equivalent_wavevectors": 2, "frequency_cm-1": 26, "speed_km_per_s": 2.8, "lifetime_ps": 14, "percent_of_heat": 2.9}, {"branch": 1, "at": "q = (1/3, 1/9, −1/5)", "equivalent_wavevectors": 4, "frequency_cm-1": 28, "speed_km_per_s": 2.5, "lifetime_ps": 9.9, "percent_of_heat": 2.5}, {"branch": 1, "at": "q = (0, 0, 1/5)", "equivalent_wavevectors": 2, "frequency_cm-1": 22, "speed_km_per_s": 2.6, "lifetime_ps": 14, "percent_of_heat": 2.5}, {"branch": 1, "at": "q = (0, 1/9, 0)", "equivalent_wavevectors": 2, "frequency_cm-1": 18, "speed_km_per_s": 2.7, "lifetime_ps": 14, "percent_of_heat": 2.1}, {"branch": 3, "at": "q = (1/3, 0, −1/5)", "equivalent_wavevectors": 2, "frequency_cm-1": 33, "speed_km_per_s": 3.8, "lifetime_ps": 5.6, "percent_of_heat": 2.1}, {"branch": 3, "at": "q = (1/3, 0, 0)", "equivalent_wavevectors": 2, "frequency_cm-1": 38, "speed_km_per_s": 4.7, "lifetime_ps": 3.9, "percent_of_heat": 2.0}], "heat_capacity_weighted_anharmonic_linewidth_percent_of_frequency": 7.3, "cubic_forces_at_classical_thermal_displacements_percent_of_harmonic": 21, "four_phonon_percent_of_heat_carrying_phonons_scattering": 24, "tunnelling_percent_of_conductivity": 45}, "structure": {"cell": {"a": 16.718, "b": 5.669, "c": 8.583, "beta": 118.91}, "sites": [["Sr", "4e", 0, 0.6724, 0.25], ["Sn", "4c", 0.25, 0.25, 0], ["V", "8f", 0.1404, 0.2327, 0.2611], ["O", "8f", 0.0396, 0.2804, 0.087], ["O", "8f", 0.1375, 0.0408, 0.8557], ["O", "8f", 0.1589, 0.4722, 0.4033], ["O", "8f", 0.2254, 0.2254, 0.2083]], "relaxed_in": "r²SCAN", "starting_structure": "a guess, made by putting other elements into another crystal's structure, and relaxing or resizing it with learned potentials"}, "ground_state": {"method": "r²SCAN", "program": "dft", "energy_above_hull_meV_per_atom": 0, "magnetic_order": "none"}, "notes_on_the_results": {"notes": ["The direction of the lowest principal value lies 24° from c.", "The conductivity would be 24% higher without four-phonon scattering, and unchanged in the relaxation-time approximation.", "Our own correction for the longest sound waves, which phono3py's mesh samples poorly, gives 8% of the conductivity.", "The grains' walls are taken to scatter every phonon. The conductivity in grains includes 0.54 W/(m K) of tunnelling, which was calculated again with the walls' scattering added to the modes' widths. The values by axis within one grain include tunnelling.", "Tunnelling isn't calculated again for the mean values without four-phonon scattering and with one isotope of each element, but is held at 0.54 W/(m K).", "By the fitted force constants, the lowest optical mode at Γ is 61 cm⁻¹, moving the atoms mostly along b, with 68% of its kinetic energy on Sr and 26% on O (11% on O3); and the lowest mode of the waves that double the cell, at the zone-boundary point q = (1, 0, 0), is 43 cm⁻¹, moving the atoms mostly along c, with 41% of its kinetic energy on Sn, 32% on O (11% on O4) and 26% on V. A mode can be low because its atoms are heavy, so these shares needn't show which atom is held most loosely.", "At 600 K its phonons are strongly damped. Heat then also shifts their frequencies, which is left out, and can change the value by a third or more.", "A separate calculation of its harmonic spectrum, by frozen waves, found no imaginary mode at its own wavevectors."]}, "run_times": {"this_property": ["Drawing of randomly displaced supercells: 3 s on 4 vCPUs (AMD EPYC).", "r²SCAN single point, 74 runs: from 8 s (72 atoms, 4 k-points) to 37 s (120 atoms, 6 k-points) on 16 vCPUs (AMD EPYC), summing to 21 min.", "r²SCAN DFPT permittivity and Born charges with their ground state (24 atoms, 24 k-points, further k-points of its own for the field's response): 20 s on 16 vCPUs (AMD EPYC).", "phono3py and FourPhonon, phonon Boltzmann transport with three-phonon scattering and randomly sampled four-phonon processes, after a fit of force constants to given forces (24 atoms, 270 three-phonon q-points): 6.6 min on 16 vCPUs (AMD EPYC).", "Together these used 7.4 vCPU-hours."]}}